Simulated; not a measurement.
{"formula": "Tl2NiCl2F2", "space_group": "C2/m", "property": "effective masses", "method": {"name": "r²SCAN+U+rVV10 without spin–orbit coupling or phonons, as the bare bands' conductivity masses, averaged over each edge's carriers at 300 K", "program": "The DFT code and BoltzTraP2 26.3.1"}, "notes": ["The layers lie in the ab plane.", "A carrier's mass is the harmonic mean over directions.", "The distance to the next band is the least at one k-point, among the states within 0.1 eV of the edge.", "The moments are held in their order, which a real crystal may have lost at 300 K. Another order, even of nearly the same energy, can halve or double a heavy mass.", "Values are capped at 50 mₑ. A heavier mass is only rough, and the interpolation's noise can make it far too light.", "These masses can depend strongly on the U, and with the same U two codes differed by a quarter in one of our tests. Real carriers in such a crystal may hop as small polarons, which are left out.", "The remaining notes are on the crystal's structure and ground state.", "In our tests on five chlorides and bromides, the gap in r²SCAN with a U was up to 1.5 eV too narrow. We have tested no fluoride, whose gap may be several eV too narrow.", "r²SCAN+U+rVV10 can choose the wrong magnetic order, or give one to a crystal that really has none."], "caution": "Some of these results are doubtful; see the notes after them.", "values": {"electron_mass_mₑ": 4.6, "electron_masses_by_direction_mₑ": {"along b": 1.8, "at 6° from the normal to the ab plane": 13, "at 6° from a": "over 50"}, "electron_mass_within_layers_mₑ": 3.5, "electron_density_of_states_mass_mₑ": 9.7, "effective_density_of_conduction_states_at_300_K_per_cm3": 7.6e+20, "distance_to_the_next_conduction_band_of_its_spin_eV": 0.25, "hole_mass_mₑ": 1.6, "hole_masses_by_direction_mₑ": {"at 2° from a": 0.83, "at 2° from the normal to the ab plane": 2.8, "along b": 3.8}, "hole_mass_within_layers_mₑ": 1.4, "hole_density_of_states_mass_mₑ": 3.3, "effective_density_of_valence_states_at_300_K_per_cm3": 1.5e+20, "distance_to_the_next_valence_band_of_its_spin_eV": 0.04}, "structure": {"cell": {"a": 12.323, "b": 3.6, "c": 7.629, "beta": 120.38}, "sites": [["Tl", "4i", 0.1725, 0, 0.7125], ["Ni", "2a", 0, 0, 0], ["Cl", "4i", 0.4467, 0, 0.7515], ["F", "4i", 0.1738, 0, 0.0534]], "relaxed_in": "r²SCAN+U+rVV10 (U = 2.4 eV on Ni)", "starting_structure": "a calculated one from the Alexandria database"}, "ground_state": {"method": "r²SCAN+U+rVV10", "program": "dft", "energy_above_hull_meV_per_atom": 45, "magnetic_order": "antiferromagnetic"}, "notes_on_the_results": {"notes": ["Electrons: 1.76 mₑ along b, 13.4 at 6° from the normal to the ab plane and 170 at 6° from a, with a harmonic mean of 4.63. Within the layers the mass runs from 1.76 mₑ along b to 150 along a, with a harmonic mean of 3.48, or 3.40 with the heavier counted as 50. Their density-of-states mass, with all bands and valleys, is 9.73 mₑ. At the edge's own wavevector, the next band of its spin lies 0.74 eV higher. Among the states within 0.1 eV of the edge, that vertical distance falls to about 0.25 eV.", "The magnetic cell is twice as large as the crystal's primitive cell. That folds the bands, so the next band can be the same one, brought from another wavevector."], "on_the_method": {"known_error": "We have no test on magnets or on bands as narrow as its electrons', whose masses depend strongly on the functional and the U, and whose real carriers often hop as small polarons."}}, "run_times": {"this_property": ["r²SCAN+U+rVV10 single point with band energies, 6 runs (14 atoms, 150 k-points, spin-polarised): from 13 s (bands at 2 k-points) to 61 s (bands at 320 k-points) on 16 vCPUs, summing to 4.1 min.", "BoltzTraP2, band interpolation and Boltzmann transport (14 atoms, 14 bands, 572 irreducible k-points): 8 s on 4 vCPUs (AMD EPYC).", "Together these used 66 vCPU-minutes."]}}